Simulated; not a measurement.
{"formula": "BaCo2GeAs", "space_group": "I4mm", "property": "Bader charges", "method": {"name": "r²SCAN, with Bader's analysis of the density", "program": "our DFT code", "known_error": "In our tests on over 100 crystals, our DFT code's and VASP's mean charges of an element differed by 0.01 e in the median, and by about 0.3 e at most, in perchlorates, where our DFT code's match a calculation with all the electrons."}, "notes": ["A Bader charge is not an oxidation state: in a salt it's usually smaller, and in an alloy it also counts how the atoms share the space.", "Our own script averages the atoms' charges, and gives any maximum of the density on a bond between two like atoms of a non-metal or metalloid to those atoms.", "Electrons between the atoms, as in an electride, count as an atom's unless the density has a maximum there.", "The remaining notes are on the crystal's structure and ground state.", "r²SCAN puts the magnetic metals Cr, Fe and Co too low in energy beside many of their compounds, so one that has been made can seem unstable, most of all where that element is among its competing phases.", "r²SCAN can give a metal moments that are too large, or that the real one lacks, and can choose the wrong order."], "caution": "The crystal's structure or ground state is in some doubt; see the notes after the results.", "values": {"mean_charges_e": {"Ba": 1.29, "Co": 0.0, "Ge": -0.51, "As": -0.78}, "mean_basin_volumes_Å3": {"Ba": 26.1, "Co": 13.9, "Ge": 22.6, "As": 23.2}}, "structure": {"cell": {"a": 3.997, "c": 12.477}, "sites": [["Ba", "2a", 0, 0, 0], ["Co", "4b", 0, 0.5, 0.2457], ["Ge", "2a", 0, 0, 0.3412], ["As", "2a", 0, 0, 0.6529]], "relaxed_in": "r²SCAN", "starting_structure": "a calculated one from the Open Quantum Materials Database"}, "ground_state": {"method": "r²SCAN", "program": "our DFT code", "energy_above_hull_meV_per_atom": 90, "magnetic_order": "antiferromagnetic"}, "notes_on_the_results": {"notes": ["The remaining notes are on the crystal's structure and ground state.", "In its magnetic order, a distortion strains the crystal by up to 0.9%, which is averaged out in the structure that is given."]}, "run_times": {"this_property": ["Our DFT code, r²SCAN single point with Bader charges (10 atoms, 504 k-points, spin-polarised): 81 s on 16 vCPUs (AMD EPYC)."]}}